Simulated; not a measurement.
{"formula": "C12H18ClIrO", "space_group": "P-1", "property": "electric field gradients and quadrupole couplings", "method": {"name": "r²SCAN+rVV10", "program": "dft", "known_error": "These runs use's own PAW data, which differ from the ground state's."}, "notes": ["The gradients are for atoms at rest. Vzz is the tensor's principal value of largest size. A coupling is the size of eQVzz/h, for the isotope's tabulated quadrupole moment Q (Stone, IAEA, INDC(NDS)-0833, 2021). A site's number counts its element's sites in the structure's order.", "Spin–orbit coupling is left out, which can move the gradients at and beside Ir. In our tests it moved some heavy elements' by next to nothing, and Bi's in Bi₂Se₃ by over half.", "Our tests had no ²H. Where water or a CH₃, NH₃ or NH₄ group turns, a measured coupling is an average, and can be far smaller.", "The remaining notes are on the crystal's structure and ground state.", "In a crystal of molecules, the gap in r²SCAN+rVV10 was typically 35 to 45% narrower than by G₀W₀ in our tests."], "values": {"sites": {"Ir": {"Vzz_1e21_V_per_m2": 28.8, "asymmetry": 0.58, "Vzz_axis": "at 75° to its shortest bond (to C)", "isotope": "191Ir", "quadrupole_coupling_size_MHz": 568, "highest_NQR_line_MHz": 300}, "H1": {"Vzz_1e21_V_per_m2": 2.78, "asymmetry": 0.01, "isotope": "2H", "quadrupole_coupling_size_MHz": 0.192, "highest_NQR_line_MHz": 0.144}, "H2": {"Vzz_1e21_V_per_m2": 2.7, "asymmetry": 0.04, "isotope": "2H", "quadrupole_coupling_size_MHz": 0.186, "highest_NQR_line_MHz": 0.142}, "H3": {"Vzz_1e21_V_per_m2": 2.6, "asymmetry": 0.04, "isotope": "2H", "quadrupole_coupling_size_MHz": 0.18, "highest_NQR_line_MHz": 0.137}, "H4": {"Vzz_1e21_V_per_m2": 2.76, "asymmetry": 0.01, "isotope": "2H", "quadrupole_coupling_size_MHz": 0.191, "highest_NQR_line_MHz": 0.144}, "H5": {"Vzz_1e21_V_per_m2": 2.67, "asymmetry": 0.05, "isotope": "2H", "quadrupole_coupling_size_MHz": 0.185, "highest_NQR_line_MHz": 0.141}, "H6": {"Vzz_1e21_V_per_m2": 2.67, "asymmetry": 0.04, "isotope": "2H", "quadrupole_coupling_size_MHz": 0.184, "highest_NQR_line_MHz": 0.14}, "H7": {"Vzz_1e21_V_per_m2": 2.62, "asymmetry": 0.04, "isotope": "2H", "quadrupole_coupling_size_MHz": 0.181, "highest_NQR_line_MHz": 0.138}, "H8": {"Vzz_1e21_V_per_m2": 2.76, "asymmetry": 0.0, "isotope": "2H", "quadrupole_coupling_size_MHz": 0.191, "highest_NQR_line_MHz": 0.143}, "H9": {"Vzz_1e21_V_per_m2": 2.65, "asymmetry": 0.03, "isotope": "2H", "quadrupole_coupling_size_MHz": 0.183, "highest_NQR_line_MHz": 0.139}, "H10": {"Vzz_1e21_V_per_m2": 2.72, "asymmetry": 0.04, "isotope": "2H", "quadrupole_coupling_size_MHz": 0.188, "highest_NQR_line_MHz": 0.142}, "H11": {"Vzz_1e21_V_per_m2": 2.67, "asymmetry": 0.03, "isotope": "2H", "quadrupole_coupling_size_MHz": 0.184, "highest_NQR_line_MHz": 0.14}, "H12": {"Vzz_1e21_V_per_m2": 2.6, "asymmetry": 0.03, "isotope": "2H", "quadrupole_coupling_size_MHz": 0.18, "highest_NQR_line_MHz": 0.136}, "H13": {"Vzz_1e21_V_per_m2": 2.66, "asymmetry": 0.04, "isotope": "2H", "quadrupole_coupling_size_MHz": 0.184, "highest_NQR_line_MHz": 0.14}, "H14": {"Vzz_1e21_V_per_m2": 2.69, "asymmetry": 0.03, "isotope": "2H", "quadrupole_coupling_size_MHz": 0.186, "highest_NQR_line_MHz": 0.141}, "H15": {"Vzz_1e21_V_per_m2": 2.7, "asymmetry": 0.04, "isotope": "2H", "quadrupole_coupling_size_MHz": 0.186, "highest_NQR_line_MHz": 0.141}, "H16": {"Vzz_1e21_V_per_m2": 2.71, "asymmetry": 0.04, "isotope": "2H", "quadrupole_coupling_size_MHz": 0.187, "highest_NQR_line_MHz": 0.143}, "H17": {"Vzz_1e21_V_per_m2": 2.69, "asymmetry": 0.04, "isotope": "2H", "quadrupole_coupling_size_MHz": 0.186, "highest_NQR_line_MHz": 0.141}, "H18": {"Vzz_1e21_V_per_m2": 2.69, "asymmetry": 0.04, "isotope": "2H", "quadrupole_coupling_size_MHz": 0.186, "highest_NQR_line_MHz": 0.141}, "C1": {"Vzz_1e21_V_per_m2": -6.16, "asymmetry": 0.1}, "C2": {"Vzz_1e21_V_per_m2": 1.4, "asymmetry": 0.19}, "C3": {"Vzz_1e21_V_per_m2": 1.08, "asymmetry": 0.7}, "C4": {"Vzz_1e21_V_per_m2": 3.27, "asymmetry": 0.13}, "C5": {"Vzz_1e21_V_per_m2": 1.06, "asymmetry": 0.31}, "C6": {"Vzz_1e21_V_per_m2": 1.06, "asymmetry": 0.53}, "C7": {"Vzz_1e21_V_per_m2": 2.92, "asymmetry": 0.15}, "C8": {"Vzz_1e21_V_per_m2": 3.08, "asymmetry": 0.19}, "C9": {"Vzz_1e21_V_per_m2": 2.28, "asymmetry": 0.22}, "C10": {"Vzz_1e21_V_per_m2": 3.67, "asymmetry": 0.11}, "C11": {"Vzz_1e21_V_per_m2": 1.07, "asymmetry": 0.13}, "C12": {"Vzz_1e21_V_per_m2": 0.93, "asymmetry": 0.27}, "O": {"Vzz_1e21_V_per_m2": -1.02, "asymmetry": 0.13, "isotope": "17O", "quadrupole_coupling_size_MHz": 0.634, "highest_NQR_line_MHz": 0.19}, "Cl": {"Vzz_1e21_V_per_m2": 21.6, "asymmetry": 0.05, "isotope": "35Cl", "quadrupole_coupling_size_MHz": 42.7, "highest_NQR_line_MHz": 21.3}}}, "structure": {"cell": {"a": 7.477, "b": 7.98, "c": 11.585, "alpha": 77.5, "beta": 79.03, "gamma": 67.22}, "sites": [["Ir", "2i", 0.1355, 0.3555, 0.2704], ["H", "2i", 0.0032, 0.1465, 0.4577], ["H", "2i", 0.009, 0.8158, 0.1568], ["H", "2i", 0.0823, 0.7536, 0.0122], ["H", "2i", 0.1685, 0.2236, 0.5036], ["H", "2i", 0.1426, 0.7603, 0.3395], ["H", "2i", 0.2214, 0.8388, 0.0756], ["H", "2i", 0.1851, 0.504, 0.936], ["H", "2i", 0.2565, 0.0418, 0.4167], ["H", "2i", 0.2418, 0.265, 0.986], ["H", "2i", 0.3041, 0.5878, 0.435], ["H", "2i", 0.3102, 0.9593, 0.8941], ["H", "2i", 0.2959, 0.7729, 0.6382], ["H", "2i", 0.3938, 0.7205, 0.3127], ["H", "2i", 0.429, 0.3492, 0.9172], ["H", "2i", 0.4252, 0.0387, 0.7581], ["H", "2i", 0.4279, 0.9208, 0.599], ["H", "2i", 0.4635, 0.0144, 0.1105], ["H", "2i", 0.4867, 0.2842, 0.4632], ["C", "2i", 0.1086, 0.4907, 0.6804], ["C", "2i", 0.1394, 0.1719, 0.4321], ["C", "2i", 0.1339, 0.7513, 0.0945], ["C", "2i", 0.2525, 0.5621, 0.1473], ["C", "2i", 0.287, 0.6528, 0.3428], ["C", "2i", 0.2925, 0.379, 0.9775], ["C", "2i", 0.3182, 0.5156, 0.2648], ["C", "2i", 0.3248, 0.3994, 0.0958], ["C", "2i", 0.4422, 0.2499, 0.1794], ["C", "2i", 0.4451, 0.3245, 0.2799], ["C", "2i", 0.4436, 0.7762, 0.6172], ["C", "2i", 0.4522, 0.9438, 0.8416], ["O", "2i", 0.2592, 0.3837, 0.652], ["Cl", "2i", 0.03, 0.1517, 0.2006]], "relaxed_in": "r²SCAN+rVV10", "starting_structure": "a measured one from the Crystallography Open Database"}, "ground_state": {"method": "r²SCAN+rVV10", "program": "dft", "energy_above_hull_meV_per_atom": 111, "magnetic_order": "none"}, "notes_on_the_results": {"notes": ["By Löwdin's projections in the DFT code, Ir's d orbitals hold 7.55 electrons, and dxy + dx²−y² − (dxz + dyz)/2 − dz² is +0.19, with z along the axis of Vzz. These counts move charge from anions to cations, so they compare only between sites with like neighbours, and to about 0.03 electron. A positive imbalance makes Vzz more positive, but uneven p orbitals, which aren't counted, often outweigh it.", "The gradient at Ir is less sure than the known error says.", "The remaining notes are on the crystal's structure and ground state.", "Its volume ends 6% smaller than in the measured structure from which it began. The calculation leaves out thermal and zero-point expansion."]}, "run_times": {"this_property": ["r²SCAN+rVV10 single point with electric field gradients (66 atoms, 75 k-points): 58 s on 4 vCPUs (Intel Xeon).", "r²SCAN+rVV10 single point (66 atoms, 75 k-points): 38 s on 16 vCPUs (AMD EPYC).", "Together these used 14 vCPU-minutes."]}}